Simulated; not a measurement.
{"formula": "FeRh8", "space_group": "I4/mmm", "property": "Bader charges", "method": {"name": "r²SCAN, with Bader's analysis of the density", "program": "our DFT code", "known_error": "In our tests on over 100 crystals, our DFT code's and VASP's mean charges of an element differed by 0.01 e in the median, and by about 0.3 e at most, in perchlorates, where our DFT code's match a calculation with all the electrons."}, "notes": ["A Bader charge is not an oxidation state: in a salt it's usually smaller, and in an alloy it also counts how the atoms share the space.", "Our own script averages the atoms' charges, and gives any maximum of the density on a bond between two like atoms of a non-metal or metalloid to those atoms.", "Electrons between the atoms, as in an electride, count as an atom's unless the density has a maximum there.", "The remaining notes are on the crystal's structure and ground state.", "r²SCAN puts the magnetic metals Cr, Fe and Co too low in energy beside many of their compounds, so one that has been made can seem unstable, most of all where that element is among its competing phases.", "r²SCAN can give a metal moments that are too large, or that the real one lacks, and can choose the wrong order."], "values": {"mean_charges_e": {"Fe": 0.74, "Rh": -0.09}, "mean_basin_volumes_Å3": {"Fe": 10.0, "Rh": 14.1}}, "structure": {"cell": {"a": 8.039, "c": 3.788}, "sites": [["Fe", "2a", 0, 0, 0], ["Rh", "8h", 0.3347, 0.3347, 0], ["Rh", "8i", 0.3323, 0, 0]], "relaxed_in": "r²SCAN", "starting_structure": "a calculated one from the Alexandria database"}, "ground_state": {"method": "r²SCAN", "program": "our DFT code", "energy_above_hull_meV_per_atom": 35, "magnetic_order": "ferromagnetic"}, "run_times": {"this_property": ["Our DFT code, r²SCAN single point with Bader charges (9 atoms, 1,280 k-points, spin-polarised): 36 s on 16 vCPUs (AMD EPYC)."]}}